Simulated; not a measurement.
{"material": "PbSnO₃/LaScO₃ on PbSnO₃(001)", "family": "junctions of perovskite oxides", "design": {"substrate": "PbSnO3", "face": "001", "first": "PbSnO3", "second": "LaScO3"}, "junction": "PbSnO₃/LaScO₃ on PbSnO₃(001)", "structure": "perovskite", "substrate": "PbSnO₃", "face": "(001)", "method": {"program": "dft", "version": "0.2.0 for most permittivities and relaxations of superlattices", "settings": "PAW at 520 eV. Each layer is relaxed in r²SCAN as a strained bulk crystal. Its band edges are those of a dielectric-dependent hybrid, which is PBE0 with its share of exact exchange set once to the inverse of the layer's electronic permittivity in r²SCAN. r²SCAN adds the shifts from a finer k-mesh and from spin–orbit coupling. The potentials at the atoms of an r²SCAN superlattice line up the two layers, whose middles are held while the interfaces relax, and the barriers are the mean of its two interfaces'."}, "check_against_measurements": {"summary": "The barrier for holes was compared with five measured junctions (Schafranek et al., 2011; Treske et al., 2015; Baniecki et al., 2017; Kim et al., 2019; Hoffmann et al., 2026), which are too few for a verdict. Two of the five are photoemission values that their authors think 0.3 and 0.4 eV too small, and two more junctions were left out since laboratories disagree. Its mean error was 0.58 eV in a value, more than the measured values' mean size of 0.34 eV, and 0.43 eV in a change between two junctions, which beats predicting no change (0.73 eV) only through one of the five. Two barriers calculated as 1.1 eV were measured as 0.16 and 0.30 eV, and one calculated as −0.54 eV as 0.15 eV. HSE06, which hadn't been chosen beforehand, did better on the same five, with 0.37 eV in a value and 0.16 eV in a change. The barrier for electrons did worse than predicting no change, with a mean error of 1.2 eV on six junctions, whose values were derived from valence offsets and gaps, or from tunnelling fits that their authors call underestimates (Kim et al., 2017 and 2019; Cho et al., 2021). Alloys and the gaps are unchecked.", "properties": {"barrier for holes": {"bar": "missed, with too few cases, an error in a change of 0.43 eV, against a bar of 0.35 and 0.73 for predicting no change, and an error in a value of 0.58 eV, against a bar of 0.17", "least_change_taken_as_resolved": "0.75 eV"}}, "failed": {"barrier for electrons": "an error in a change of 0.83 eV, against a bar of 0.13 and 0.27 for predicting no change"}}, "warnings": "An alloy is one small ordered cell, the interfaces are undoped, and the atoms don't vibrate. Whether a layer could be grown, or would relax its strain, separate or take another structure, is untested. Each bulk layer keeps a centre of inversion, so a ferroelectric is calculated unpolarised. The superlattice's free planes can polarise. In five junctions with a titanate, barring their moves in the plane changed the r²SCAN line-up by up to 0.05 eV. Relaxed in the DFT code's r²SCAN, eleven alloys' lattice constants lay from 0.1% below to 0.8% above the interpolated ones, so an alloy's strains can be out by that much. Two B cations in equal amounts are in rock-salt order, whose gap may be far from a random alloy's. The layers share an AO plane at one interface and a BO₂ plane at the other, and the barriers are the mean of the two. Those planes leave no charge even where the cations' valences differ, so any electron gas is left out.", "definitions": "The barrier for electrons is the second layer's conduction edge less the first's, and that for holes is the first's valence edge less the second's. Of the four methods, the last is the result, and the only one that the check against measurements speaks of. The substrate only sets the lattice in the plane. Strain is positive under tension, against a lattice that in an alloy is interpolated linearly between calculated ones.", "barriers_from_the_first_layer_into_the_second_eV": {"r²SCAN": {"electrons": 1.848, "holes": 0.383}, "HSE06": {"electrons": 2.355, "holes": 0.526}, "dielectric-dependent hybrid": {"electrons": 2.436, "holes": 0.698}, "that hybrid with spin–orbit coupling": {"electrons": 2.476, "holes": 0.671}}, "calculated_alignment": "straddling (type I)", "layers": [{"material": "PbSnO₃", "is_an_ordered_model_of_an_alloy": false, "strains_along_the_cell_vectors_in_the_plane_percent": [0.0, 0.0], "principal_strains_in_the_plane_percent": [0.0, 0.0], "strain_along_the_growth_percent": -0.24, "mean_bonds_A": {"Sn–O": 2.066}, "mean_B_O_B_angles_degrees": {"in the plane": 160.4, "across the plane": 159.3}, "electronic_permittivity_r2scan": 5.58, "share_of_exact_exchange": 0.179, "orbitals_of_the_edges_r2scan": {"valence": {"O 2p": 0.794, "Pb 6s": 0.194, "Pb 6p": 0.005}, "conduction": {"O 2s": 0.125, "O 2p": 0.263, "Sn 5s": 0.56, "Pb 6s": 0.045, "Pb 6p": 0.006}}, "gap_eV": {"r²SCAN": 2.191, "HSE06": 2.878, "dielectric-dependent hybrid": 3.022, "that hybrid with spin–orbit coupling": 3.003}, "structure_before_relaxing_A": {"symbols": ["O", "O", "O", "O", "O", "O", "O", "O", "O", "O", "O", "O", "Sn", "Sn", "Sn", "Sn", "Pb", "Pb", "Pb", "Pb"], "cell": [[5.759, 0.0, 0.0], [0.0, 5.759, 0.0], [0.0, 0.0, 8.144]], "positions": [[1.295775, 1.583725, -0.203611], [4.175275, 1.295775, 0.203611], [1.583725, 4.463225, -0.203611], [4.463225, 4.175275, 0.203611], [0.287934, 0.0, 2.036], [2.591566, 2.8795, 2.036], [1.295775, 1.583725, 4.275611], [4.175275, 1.295775, 3.868389], [1.583725, 4.463225, 4.275611], [4.463225, 4.175275, 3.868389], [-0.287934, 0.0, 6.108], [3.167434, 2.8795, 6.108], [0.0, 0.0, 0.0], [2.8795, 2.8795, 0.0], [0.0, 0.0, 4.072], [2.8795, 2.8795, 4.072], [2.8795, 0.0, 2.036], [0.0, 2.8795, 2.036], [2.8795, 0.0, 6.108], [0.0, 2.8795, 6.108]]}, "structure_after_relaxing_A": {"symbols": ["O", "O", "O", "O", "O", "O", "O", "O", "O", "O", "O", "O", "Sn", "Sn", "Sn", "Sn", "Pb", "Pb", "Pb", "Pb"], "cell": [[5.759, 0.0, 0.0], [0.0, 5.759, 0.0], [0.0, 0.0, 8.124748]], "positions": [[1.300225, 1.57681, 7.831419], [4.179725, 1.30269, 0.293329], [1.579275, 4.45631, 7.831419], [4.458775, 4.18219, 0.293329], [0.369822, 0.029134, 2.031187], [2.509678, 2.908634, 2.031187], [1.300225, 1.57681, 4.355703], [4.179725, 1.30269, 3.769045], [1.579275, 4.45631, 4.355703], [4.458775, 4.18219, 3.769045], [5.389178, -0.029134, 6.093561], [3.249322, 2.850366, 6.093561], [0.0, -0.0, 0.0], [2.8795, 2.8795, 0.0], [0.0, -0.0, 4.062374], [2.8795, 2.8795, 4.062374], [2.92934, -0.06949, 2.031187], [-0.04984, 2.81001, 2.031187], [2.82966, 0.06949, 6.093561], [0.04984, 2.94899, 6.093561]]}}, {"material": "LaScO₃", "is_an_ordered_model_of_an_alloy": false, "strains_along_the_cell_vectors_in_the_plane_percent": [0.45, 0.45], "principal_strains_in_the_plane_percent": [0.45, 0.45], "strain_along_the_growth_percent": -0.48, "mean_bonds_A": {"Sc–O": 2.109}, "mean_B_O_B_angles_degrees": {"in the plane": 149.5, "across the plane": 146.9}, "electronic_permittivity_r2scan": 4.63, "share_of_exact_exchange": 0.216, "orbitals_of_the_edges_r2scan": {"valence": {"O 2p": 0.959, "La 5p": 0.011, "La 5d": 0.019, "La 4f": 0.006}, "conduction": {"O 2p": 0.021, "Sc 3d": 0.629, "La 5d": 0.097, "La 4f": 0.251}}, "gap_eV": {"r²SCAN": 4.422, "HSE06": 5.76, "dielectric-dependent hybrid": 6.156, "that hybrid with spin–orbit coupling": 6.15}, "structure_before_relaxing_A": {"symbols": ["O", "O", "O", "O", "O", "O", "O", "O", "O", "O", "O", "O", "Sc", "Sc", "Sc", "Sc", "La", "La", "La", "La"], "cell": [[5.759, 0.0, 0.0], [0.0, 5.759, 0.0], [0.0, 0.0, 8.08502]], "positions": [[1.295775, 1.583725, -0.202143], [4.175275, 1.295775, 0.202143], [1.583725, 4.463225, -0.202143], [4.463225, 4.175275, 0.202143], [0.287926, 0.0, 2.021255], [2.591574, 2.8795, 2.021255], [1.295775, 1.583725, 4.244653], [4.175275, 1.295775, 3.840367], [1.583725, 4.463225, 4.244653], [4.463225, 4.175275, 3.840367], [-0.287926, 0.0, 6.063765], [3.167426, 2.8795, 6.063765], [0.0, 0.0, 0.0], [2.8795, 2.8795, 0.0], [0.0, 0.0, 4.04251], [2.8795, 2.8795, 4.04251], [2.8795, 0.0, 2.021255], [0.0, 2.8795, 2.021255], [2.8795, 0.0, 6.063765], [0.0, 2.8795, 6.063765]]}, "structure_after_relaxing_A": {"symbols": ["O", "O", "O", "O", "O", "O", "O", "O", "O", "O", "O", "O", "Sc", "Sc", "Sc", "Sc", "La", "La", "La", "La"], "cell": [[5.759, 0.0, 0.0], [0.0, 5.759, 0.0], [0.0, 0.0, 8.068466]], "positions": [[1.187684, 1.699473, 7.646328], [4.067184, 1.180027, 0.422139], [1.691816, 4.578973, 7.646328], [4.571316, 4.059527, 0.422139], [0.571064, 0.181458, 2.017117], [2.308436, 3.060958, 2.017117], [1.187684, 1.699473, 4.456372], [4.067184, 1.180027, 3.612094], [1.691816, 4.578973, 4.456372], [4.571316, 4.059527, 3.612094], [5.187936, -0.181458, 6.05135], [3.450564, 2.698042, 6.05135], [0.0, 0.0, 0.0], [2.8795, 2.8795, 0.0], [0.0, 0.0, 4.034233], [2.8795, 2.8795, 4.034233], [2.932813, -0.233683, 2.017117], [-0.053313, 2.645817, 2.017117], [2.826187, 0.233683, 6.05135], [0.053313, 3.113183, 6.05135]]}}], "superlattice": {"thicknesses_A": {"LaScO₃": 22.2, "PbSnO₃": 26.4}, "atoms_held": [1, 3, 6, 8, 11, 14, 17, 20, 23, 26, 29, 31, 34, 36, 39, 42, 45, 48, 51, 53, 56, 59, 63, 66, 70, 73, 76, 79, 82, 85, 89, 92, 95, 98, 102, 105, 108, 111, 115, 118], "structure_before_relaxing_A": {"symbols": ["O", "O", "O", "O", "O", "O", "O", "O", "O", "O", "O", "O", "O", "O", "O", "O", "O", "O", "O", "O", "O", "O", "O", "O", "O", "O", "O", "O", "O", "O", "O", "O", "O", "Sc", "Sc", "Sc", "Sc", "Sc", "Sc", "Sc", "Sc", "Sc", "Sc", "Sc", "La", "La", "La", "La", "La", "La", "La", "La", "La", "La", "La", "O", "O", "O", "O", "O", "O", "O", "O", "O", "O", "O", "O", "O", "O", "O", "O", "O", "O", "O", "O", "O", "O", "O", "O", "O", "O", "O", "O", "O", "O", "O", "O", "O", "O", "O", "O", "O", "O", "O", "Sn", "Sn", "Sn", "Sn", "Sn", "Sn", "Sn", "Sn", "Sn", "Sn", "Sn", "Sn", "Sn", "Pb", "Pb", "Pb", "Pb", "Pb", "Pb", "Pb", "Pb", "Pb", "Pb", "Pb", "Pb", "Pb"], "cell": [[5.759, 0.0, 0.0], [0.0, 5.759, 0.0], [0.0, 0.0, 48.593712]], "positions": [[1.187684, 1.699473, 48.171574], [1.187684, 1.699473, 7.646328], [1.187684, 1.699473, 15.714794], [4.067184, 1.180027, 8.490605], [4.067184, 1.180027, 16.559071], [1.691816, 4.578973, 48.171574], [1.691816, 4.578973, 7.646328], [1.691816, 4.578973, 15.714794], [4.571316, 4.059527, 8.490605], [4.571316, 4.059527, 16.559071], [0.571064, 0.181458, 2.017117], [0.571064, 0.181458, 10.085583], [0.571064, 0.181458, 18.154049], [2.308436, 3.060958, 2.017117], [2.308436, 3.060958, 10.085583], [2.308436, 3.060958, 18.154049], [1.187684, 1.699473, 4.456372], [1.187684, 1.699473, 12.524838], [1.187684, 1.699473, 20.593304], [4.067184, 1.180027, 3.612094], [4.067184, 1.180027, 11.68056], [4.067184, 1.180027, 19.749026], [1.691816, 4.578973, 4.456372], [1.691816, 4.578973, 12.524838], [1.691816, 4.578973, 20.593304], [4.571316, 4.059527, 3.612094], [4.571316, 4.059527, 11.68056], [4.571316, 4.059527, 19.749026], [5.187936, 5.577542, 6.05135], [5.187936, 5.577542, 14.119816], [3.450564, 2.698042, 6.05135], [3.450564, 2.698042, 14.119816], [3.450564, 2.698042, 22.188282], [0.0, 0.0, -0.0], [0.0, 0.0, 8.068466], [0.0, 0.0, 16.136932], [2.8795, 2.8795, 8.068466], [2.8795, 2.8795, 16.136932], [0.0, 0.0, 4.034233], [0.0, 0.0, 12.102699], [0.0, 0.0, 20.171165], [2.8795, 2.8795, 4.034233], [2.8795, 2.8795, 12.102699], [2.8795, 2.8795, 20.171165], [2.932813, 5.525317, 2.017117], [2.932813, 5.525317, 10.085583], [2.932813, 5.525317, 18.154049], [5.705687, 2.645817, 2.017117], [5.705687, 2.645817, 10.085583], [5.705687, 2.645817, 18.154049], [2.826187, 0.233683, 6.05135], [2.826187, 0.233683, 14.119816], [0.053313, 3.113183, 6.05135], [0.053313, 3.113183, 14.119816], [0.053313, 3.113183, 22.188282], [1.300225, 1.57681, 23.92614], [1.300225, 1.57681, 32.050888], [1.300225, 1.57681, 40.175636], [4.179725, 1.30269, 24.512798], [4.179725, 1.30269, 32.637546], [4.179725, 1.30269, 40.762294], [4.179725, 1.30269, 0.293329], [1.579275, 4.45631, 23.92614], [1.579275, 4.45631, 32.050888], [1.579275, 4.45631, 40.175636], [4.458775, 4.18219, 24.512798], [4.458775, 4.18219, 32.637546], [4.458775, 4.18219, 40.762294], [4.458775, 4.18219, 0.293329], [0.369822, 0.029134, 26.250656], [0.369822, 0.029134, 34.375404], [0.369822, 0.029134, 42.500152], [2.509678, 2.908634, 26.250656], [2.509678, 2.908634, 34.375404], [2.509678, 2.908634, 42.500152], [1.300225, 1.57681, 28.575172], [1.300225, 1.57681, 36.69992], [1.300225, 1.57681, 44.824668], [4.179725, 1.30269, 27.988514], [4.179725, 1.30269, 36.113262], [4.179725, 1.30269, 44.23801], [1.579275, 4.45631, 28.575172], [1.579275, 4.45631, 36.69992], [1.579275, 4.45631, 44.824668], [4.458775, 4.18219, 27.988514], [4.458775, 4.18219, 36.113262], [4.458775, 4.18219, 44.23801], [5.389178, 5.729866, 22.188282], [5.389178, 5.729866, 30.31303], [5.389178, 5.729866, 38.437778], [5.389178, 5.729866, 46.562526], [3.249322, 2.850366, 30.31303], [3.249322, 2.850366, 38.437778], [3.249322, 2.850366, 46.562526], [0.0, 0.0, 24.219468], [0.0, 0.0, 32.344216], [0.0, 0.0, 40.468964], [2.8795, 2.8795, 24.219468], [2.8795, 2.8795, 32.344216], [2.8795, 2.8795, 40.468964], [2.8795, 2.8795, 0.0], [0.0, 0.0, 28.281842], [0.0, 0.0, 36.406591], [0.0, 0.0, 44.531339], [2.8795, 2.8795, 28.281842], [2.8795, 2.8795, 36.406591], [2.8795, 2.8795, 44.531339], [2.92934, 5.68951, 26.250656], [2.92934, 5.68951, 34.375404], [2.92934, 5.68951, 42.500152], [5.70916, 2.81001, 26.250656], [5.70916, 2.81001, 34.375404], [5.70916, 2.81001, 42.500152], [2.82966, 0.06949, 22.188282], [2.82966, 0.06949, 30.31303], [2.82966, 0.06949, 38.437778], [2.82966, 0.06949, 46.562526], [0.04984, 2.94899, 30.31303], [0.04984, 2.94899, 38.437778], [0.04984, 2.94899, 46.562526]]}, "structure_after_relaxing_A": {"symbols": ["O", "O", "O", "O", "O", "O", "O", "O", "O", "O", "O", "O", "O", "O", "O", "O", "O", "O", "O", "O", "O", "O", "O", "O", "O", "O", "O", "O", "O", "O", "O", "O", "O", "Sc", "Sc", "Sc", "Sc", "Sc", "Sc", "Sc", "Sc", "Sc", "Sc", "Sc", "La", "La", "La", "La", "La", "La", "La", "La", "La", "La", "La", "O", "O", "O", "O", "O", "O", "O", "O", "O", "O", "O", "O", "O", "O", "O", "O", "O", "O", "O", "O", "O", "O", "O", "O", "O", "O", "O", "O", "O", "O", "O", "O", "O", "O", "O", "O", "O", "O", "O", "Sn", "Sn", "Sn", "Sn", "Sn", "Sn", "Sn", "Sn", "Sn", "Sn", "Sn", "Sn", "Sn", "Pb", "Pb", "Pb", "Pb", "Pb", "Pb", "Pb", "Pb", "Pb", "Pb", "Pb", "Pb", "Pb"], "cell": [[5.759, 0.0, 0.0], [0.0, 5.759, 0.0], [0.0, 0.0, 48.593712]], "positions": [[1.206836, 1.716497, 48.406247], [1.187684, 1.699473, 7.646328], [1.183401, 1.702293, 15.711889], [4.067184, 1.180027, 8.490605], [4.057152, 1.173145, 16.54985], [1.723101, 4.580888, 48.421033], [1.691816, 4.578973, 7.646328], [1.69059, 4.580633, 15.717694], [4.571316, 4.059527, 8.490605], [4.567255, 4.063197, 16.563482], [0.510738, 0.161858, 2.033933], [0.571064, 0.181458, 10.085583], [0.557334, 0.180166, 18.147941], [2.35995, 3.013345, 2.034536], [2.308436, 3.060958, 10.085583], [2.329165, 3.052563, 18.14817], [1.177633, 1.710721, 4.443641], [1.187684, 1.699473, 12.524838], [1.084227, 1.786775, 20.484564], [4.055506, 1.172708, 3.642935], [4.067184, 1.180027, 11.68056], [4.067571, 1.200952, 19.729329], [1.707125, 4.591526, 4.43163], [1.691816, 4.578973, 12.524838], [1.651046, 4.552509, 20.485411], [4.583292, 4.044565, 3.650141], [4.571316, 4.059527, 11.68056], [4.561326, 4.063426, 19.814993], [5.189852, 5.57478, 6.059543], [5.187936, 5.577542, 14.119816], [3.447563, 2.696136, 6.059623], [3.450564, 2.698042, 14.119816], [3.361353, 2.897771, 22.233495], [0.013855, -0.044161, -0.016157], [0.0, 0.0, 8.068466], [-0.007261, 0.004769, 16.135579], [2.8795, 2.8795, 8.068466], [2.881766, 2.875754, 16.135786], [-0.014035, -0.002926, 4.042959], [0.0, 0.0, 12.102699], [-0.000965, 0.018179, 20.155064], [2.893465, 2.883233, 4.058062], [2.8795, 2.8795, 12.102699], [2.852585, 2.841576, 20.163414], [2.891801, 5.559613, 2.03092], [2.932813, 5.525317, 10.085583], [2.920976, 5.513857, 18.153553], [5.71099, 2.643356, 2.035945], [5.705687, 2.645817, 10.085583], [5.709529, 2.65861, 18.169472], [2.827628, 0.2329, 6.055665], [2.826187, 0.233683, 14.119816], [0.051263, 3.112562, 6.055684], [0.053313, 3.113183, 14.119816], [0.026406, 3.098053, 22.12299], [1.220337, 1.664784, 23.866688], [1.300225, 1.57681, 32.050888], [1.318316, 1.567474, 40.162857], [4.178183, 1.312041, 24.573564], [4.179725, 1.30269, 32.637546], [4.224502, 1.353293, 40.762837], [4.132518, 1.303339, 0.455291], [1.545818, 4.432352, 23.845538], [1.579275, 4.45631, 32.050888], [1.565421, 4.449611, 40.160928], [4.498765, 4.153568, 24.527019], [4.458775, 4.18219, 32.637546], [4.421164, 4.230055, 40.760688], [4.462453, 4.144051, 0.471251], [0.393058, 0.019012, 26.249375], [0.369822, 0.029134, 34.375404], [0.372911, 0.087778, 42.491804], [2.500095, 2.91092, 26.248158], [2.509678, 2.908634, 34.375404], [2.512804, 2.978208, 42.485715], [1.320023, 1.560679, 28.592551], [1.300225, 1.57681, 36.69992], [1.332665, 1.576595, 44.792787], [4.183303, 1.309432, 27.986552], [4.179725, 1.30269, 36.113262], [4.261147, 1.395258, 44.201991], [1.564399, 4.444034, 28.585152], [1.579275, 4.45631, 36.69992], [1.586521, 4.464532, 44.79575], [4.435819, 4.210344, 27.980004], [4.458775, 4.18219, 36.113262], [4.389064, 4.262444, 44.205501], [5.368549, 5.621601, 22.231372], [5.389457, 5.728946, 30.313133], [5.389178, 5.729866, 38.437778], [5.457563, 5.916068, 46.531851], [3.251571, 2.84561, 30.312273], [3.249322, 2.850366, 38.437778], [3.221879, 3.023667, 46.56517], [-0.005215, 0.029728, 24.229902], [0.0, 0.0, 32.344216], [0.002542, 0.001037, 40.464907], [2.882227, 2.877526, 24.222587], [2.8795, 2.8795, 32.344216], [2.879058, 2.880625, 40.463799], [2.872635, 2.866894, 0.005419], [0.006804, 0.006478, 28.284119], [0.0, 0.0, 36.406591], [-4.3e-05, -0.016724, 44.516411], [2.875853, 2.883954, 28.282487], [2.8795, 2.8795, 36.406591], [2.888938, 2.869263, 44.511379], [2.955844, 5.70149, 26.284781], [2.92934, 5.68951, 34.375404], [2.938553, 5.625726, 42.492683], [5.701763, 2.839124, 26.245988], [5.70916, 2.81001, 34.375404], [5.69565, 2.748194, 42.486909], [2.818985, 0.032667, 22.103479], [2.832185, 0.077081, 30.317867], [2.82966, 0.06949, 38.437778], [2.818658, -0.152027, 46.540463], [0.055148, 2.95329, 30.322795], [0.04984, 2.94899, 38.437778], [0.061094, 2.672029, 46.538041]]}}, "run_times": ["r²SCAN relaxation of a strained layer in the DFT code, 4 runs (20 atoms): 55 to 65 s each on 16 vCPUs (AMD EPYC, Intel Xeon).", "r²SCAN bands and permittivity of a strained layer in the DFT code, 2 runs (20 atoms): 120 to 135 s each on 16 vCPUs (AMD EPYC, Intel Xeon).", "r²SCAN, HSE06, dielectric-dependent hybrid and spin–orbit levels of a strained layer in the DFT code, 2 runs (20 atoms): 162 to 383 s each on 16 vCPUs (AMD EPYC, Intel Xeon).", "r²SCAN relaxation of the superlattice (120 atoms): 333 s on 16 vCPUs (Intel Xeon)."]}